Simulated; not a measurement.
{"formula": "La4Ag3Ga", "space_group": "P4/mmm", "property": "optical response and colour of a metal", "method": {"name": "r²SCAN", "program": "dft", "known_error": "In our tests on 21 metals, its reflectance near 633 nm missed the measured one by 4 percentage points in the median, but by 19 to 28 in copper, TiN and AuAl₂, and in an earlier test by 38 in VN."}, "notes": ["The spectrum is that of independent particles, without local fields or spin–orbit coupling. The free electrons' damping isn't calculated, but taken as 0.1 eV. The transitions between bands are smeared by 0.1 eV, and their lifetimes, which would smooth peaks and dips, are left out.", "A reflectance is a flat surface's at normal incidence, and the colour is that of its mirror reflection in daylight. They and ε are means over polarisations. The film is free-standing and has that mean ε, and the sunlight is AM1.5G. The sphere is far smaller than the wavelength, and a value for a range is a mean over photon energy.", "r²SCAN puts the filled d bands of Ag too high, so any transitions from them begin too low, in a true metal by some tenths of an eV. These are the figures of the magnetic order that is given, and can change much with that order. The plasma energy and colour can be far off if the moments are false. r²SCAN misplaces the f levels of La, so the transitions from or to them are unreliable.", "The lowest plasmon is taken as the first energy at which ε₁ rises through zero with an ε₂ under 2, or under 5 if that zero is sharp. The strongest peak of energy loss can lie far higher. Over 8 eV ε₁ often grazes zero, so the plasmon can be many eV wide, and another zero could have counted. Its energy hasn't been tested against measurement."], "caution": "The crystal's structure or ground state is in some doubt; see the notes after the results.", "structure": {"cell": {"a": 3.784, "c": 15.386}, "sites": [["La", "2g", 0, 0, 0.1264], ["La", "2g", 0, 0, 0.3798], ["Ag", "1c", 0.5, 0.5, 0], ["Ag", "2h", 0.5, 0.5, 0.2489], ["Ga", "1d", 0.5, 0.5, 0.5]], "relaxed_in": "r²SCAN", "starting_structure": "a calculated one from the Alexandria database"}, "values": {"unscreened_plasma_energy_of_free_electrons_eV": 3.5, "least_unscreened_plasma_energy_over_polarisations_eV": 2.57, "polarisation_of_plasmon_and_onset": "across c", "lowest_plasmon_eV": 10.92, "interband_onset_eV": null, "reflectance_percent": {"450 nm": 48, "550 nm": 55, "633 nm": 56, "650 nm": 57}, "permittivity_at_633_nm": {"ε1": -4.8, "ε2": 15}, "interband_ε2": {"0.5 eV": 68, "0.75 eV": 41, "1 eV": 35, "1.25 eV": 28, "1.5 eV": 21, "2 eV": 14, "3 eV": 9.1, "5 eV": 5.4}, "plasmonic_quality_−ε1/ε2_at_633_nm": 0.32, "colour_CIELAB": {"L*": 79, "a*": -1, "b*": 6, "C*": 6}, "sunlight_absorbed_by_an_opaque_piece_percent": 40, "daylight_through_a_10_nm_film_percent": 31, "width_of_hyperbolic_range_eV": 0.0, "absorption_of_a_small_sphere_in_water_um2_per_um3": {"400 to 700 nm": 23, "700 to 1350 nm": 5.9}, "mean_interband_ε2_from_800_to_2500_nm": 36}, "ground_state": {"method": "r²SCAN", "program": "dft", "energy_above_hull_meV_per_atom": 18, "magnetic_order": "ferromagnetic", "kind_of_order_is_decided_in_this_method": false}, "notes_on_the_results": {"notes": ["The free electrons' plasma energy is 3.50 eV (3.9 across c and 2.6 along c). The plasmon is given for light polarised across c, where the crystal conducts best. That polarisation's ε₁ first rises through zero at 4.93 eV, but with an ε₂ of 5.1 that is too damped to count as a plasmon. The lowest zero that is sharp, or has little loss, is the plasmon at 10.92 eV.", "For light polarised across c, the ε₂ of the transitions between bands is already over 1 at 0.3 eV, the lowest energy that is looked at, so no onset is given. A clear window, in which it stays under 1 just above the plasmon, is looked for only where the plasmon lies under 5 eV.", "At 633 nm, depending on the polarisation, it reflects 58% across c and 53% along c, a contrast of 6 points by the unrounded values.", "The absorption of a small sphere of it in water has no strong, clear peak between 0.5 and 5 eV, but rises to 66 μm² per μm³ by 5 eV. The sphere's plasmon needs ε₁ near −3.5 and a small ε₂.", "From 4.48 eV to 4.76 eV, ε₁ is negative for one polarisation and positive for another, and that is the widest of several such stretches. But to count as hyperbolic it has to be larger in size than ε₂ in both, and no such range is 0.05 eV wide. Within that stretch it comes nearest at 4.64 eV, where ε is −0.94 + 6.0i across c and 0.45 + 5.9i along c.", "The remaining notes are on the crystal's structure and ground state.", "The magnetic order is undecided, since the lowest states are too close to rank with confidence. DFT often gives a metal weak moments that the real one lacks, so this one's may not be real."]}, "run_times": {"this_property": ["r²SCAN single point with independent-particle optics (8 atoms, 392 k-points, 109 empty bands, spin-polarised): 58 min on 4 vCPUs (AMD EPYC)."]}}